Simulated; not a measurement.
{"formula": "Yb2GeS4", "space_group": "P2_1/m", "property": "effective masses", "method": {"name": "r²SCAN without spin–orbit coupling or phonons, as the bare bands' conductivity masses, averaged over each edge's carriers at 300 K", "program": "The DFT code and BoltzTraP2 26.3.1", "known_error": "Our tests don't cover masses that fail their checks, or that are from a gap under 0.1 eV."}, "notes": ["Carrier masses, by BoltzTraP2 on the DFT code's bands in r²SCAN without spin–orbit coupling, whose gap is 0.10 eV. They are averaged over the carriers in all of a band edge's valleys at 300 K, with one relaxation time. Below, k is in the reciprocal axes of the conventional cell. The figures in these notes are only a guide, and aren't given as values.", "Values are capped at 50 mₑ. A heavier mass is only rough, and the interpolation's noise can make it far too light.", "r²SCAN puts ytterbium's filled 4f states too high, so the holes here may be theirs where a real crystal's aren't.", "The remaining notes are on the crystal's structure and ground state.", "A real form can lie above another if it is made at high pressure or temperature. DFT can also misrank two forms, as r²SCAN puts rutile above anatase, and hcp Co above bcc.", "r²SCAN binds trivalent Yb too weakly, by about 0.6 eV for each Yb atom beyond its usual error, and divalent YbCl₂ by 0.4, in our tests against measurement.", "r²SCAN puts ytterbium's filled 4f states too high, so the real gap may be much wider than r²SCAN's."], "caution": "Some of these results are doubtful; see the notes after them.", "values": {"electron_mass_mₑ": null, "hole_mass_mₑ": null}, "structure": {"cell": {"a": 6.497, "b": 6.621, "c": 7.613, "beta": 107.28}, "sites": [["Yb", "2e", 0.2215, 0.25, 0.0563], ["Yb", "2e", 0.2389, 0.25, 0.5584], ["Ge", "2e", 0.7528, 0.25, 0.1905], ["S", "2e", 0.5626, 0.25, 0.3871], ["S", "2e", 0.5646, 0.25, 0.897], ["S", "4f", 0.0088, 0.0023, 0.7487]], "relaxed_in": "r²SCAN", "starting_structure": "a calculated one from the Materials Project"}, "ground_state": {"method": "r²SCAN", "program": "dft", "energy_above_hull_meV_per_atom": 112, "magnetic_order": "none"}, "notes_on_the_results": {"notes": ["Electrons, whose edge lies at the zone-boundary point k = (0.5, 0, 0): 0.65 mₑ along c, 0.83 along b and 0.98 normal to the bc plane, with a harmonic mean of 0.80. Their density-of-states mass, with all bands and valleys, is 0.89 mₑ. At the edge's own wavevector, the next band lies 0.15 eV higher. Among the states within 0.1 eV of the edge, that vertical distance falls to about 0.09 eV.", "Holes, whose edge lies at Γ: 110 mₑ along b, 300 along c and 570 normal to the bc plane, with a harmonic mean of 210. Their density-of-states mass, with all bands and valleys, is 52 mₑ. At the edge's own wavevector, the next band lies 0.03 eV lower. Among the states within 0.1 eV of the edge, that vertical distance falls to zero.", "With a gap under 0.1 eV the masses are unsure, since a slight error in the levels could close it, or change a light mass greatly.", "The remaining notes are on the crystal's structure and ground state.", "Another structure of this formula, one built by analogy with a form of Ca₂GeS₄, in space group Pnma, lies 103 meV per atom below the crystal."]}, "run_times": {"this_property": ["r²SCAN single point with band energies, 5 runs (14 atoms, 72 k-points): from 17 s (bands at 53 k-points) to 47 s (bands at 320 k-points) on 16 vCPUs (AMD EPYC), summing to 3.0 min.", "BoltzTraP2, band interpolation and Boltzmann transport (14 atoms, 31 bands, 526 irreducible k-points): 11 s on 4 vCPUs (Intel Xeon).", "Together these used 49 vCPU-minutes."]}}